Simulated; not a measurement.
{"formula": "BaSb2O4", "space_group": "C2/m", "property": "vacancy", "of": {"defect": "O vacancy", "site": ["O", "4i", 0.398, 0, 0.2879], "charge": 0}, "method": {"name": "r²SCAN+rVV10 supercell, relaxed in a fixed cell", "program": "dft", "known_error": "In 25 pure metals the vacancy's energy was 0.3 eV from the measured one on average and up to 1.1 eV off, and O's in twelve oxides 0.8 eV and up to 1.9; no alloy or metallic compound was checked, and of magnetic compounds only two oxides, whose O vacancies were 0.3 and 0.9 eV too high."}, "notes": ["It is in a supercell of 84 atoms that repeats every 12.7 Å.", "In the compound the chemical potential of O is at most its element's, and wherever it is lower, the vacancy costs less by as much.", "Only the neutral defect was calculated, though in a crystal with a gap a charged one may cost less.", "An element's sites are numbered in the order in which the structure lists them.", "The values leave out spin–orbit coupling.", "The remaining notes are on the crystal's structure and ground state.", "The gap in r²SCAN+rVV10 is typically 20 to 30% too narrow, by our tests."], "values": {"formation_energy_with_its_atom_put_in_its_element_eV": 4.18, "the_same_with_no_atom_moved_eV": 4.39, "element_as": "O₂ molecules", "change_of_net_moment_muB": 0.0}, "structure": {"cell": {"a": 19.616, "b": 4.231, "c": 7, "beta": 95.86}, "sites": [["Ba", "4i", 0.2485, 0, 0.2486], ["Sb", "4i", 0.0901, 0, 0.7978], ["Sb", "4i", 0.4104, 0, 0.5788], ["O", "4i", 0.0959, 0, 0.5105], ["O", "4i", 0.185, 0, 0.8947], ["O", "4i", 0.3153, 0, 0.6173], ["O", "4i", 0.398, 0, 0.2879]], "relaxed_in": "r²SCAN+rVV10", "starting_structure": "a guess, made by putting other elements into another crystal's structure, and relaxing or resizing it with learned potentials"}, "ground_state": {"method": "r²SCAN+rVV10", "program": "dft", "energy_above_hull_meV_per_atom": 7, "magnetic_order": "none"}, "notes_on_the_results": {"notes": ["Of the sites that DFT relaxed, the cheapest is O4.", "Relaxing moves the nearest atoms: 3 Sb by 0.02 to 0.13 Å inwards.", "The crystal's gap in r²SCAN+rVV10 is 3.27 eV, and the vacancy leaves 2.0 electrons in it, about 1.4 eV above the valence band.", "A learned potential (PET-OMat) gave DFT its first guesses. It also pushed the atoms around this vacancy to look for other minima, and the lowest that it reached in that way led DFT to the same energy as another starting structure. Also relaxed: O1 from its first guess, 0.02 eV higher (its largest move is O's 0.24 Å and its highest filled level lies about 1.6 eV above the valence band); O3, 0.02 eV higher (its largest move is O's 0.18 Å and its highest filled level lies about 1.7 eV above the valence band); O2, 0.16 eV higher (its largest move is O's 0.21 Å and its highest filled level lies about 1.8 eV above the valence band); O1 from a pushed guess, 0.18 eV higher."]}, "run_times": {"this_property": ["The learned potential PET-OMat, relaxations of a supercell with a vacancy (83 atoms, 4 defect positions): 2.6 min on 16 vCPUs (AMD EPYC).", "r²SCAN+rVV10 relaxation in a fixed cell, 7 runs (4 k-points): from 24 s (83 atoms, 8 steps) to 89 s (83 atoms, 14 steps) on 16 vCPUs, summing to 6.5 min.", "r²SCAN+rVV10 single point, 21 runs: from 10 s (83 atoms, 4 k-points) to 87 s (83 atoms, 16 k-points) on 16 vCPUs, summing to 16 min.", "r²SCAN+rVV10 single point (14 atoms, 24 k-points): 12 s on 4 vCPUs (Intel Xeon).", "Together these used 6.7 vCPU-hours.", "Its runs, timed or not, include those on the perfect crystal, but not any shared ones behind its element's energy."]}}